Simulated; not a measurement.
{"formula": "C3H5N2NaO4S", "space_group": "P2_1/c", "property": "effective masses", "method": {"name": "r²SCAN+rVV10 without spin–orbit coupling or phonons, as the bare bands' conductivity masses, averaged over each edge's carriers at 300 K", "program": "The DFT code and BoltzTraP2 26.3.1"}, "notes": ["The layers lie in the bc plane.", "A carrier's mass is the harmonic mean over directions.", "The distance to the next band is the least at one k-point, among the states within 0.1 eV of the edge.", "A density-of-states mass gives the effective density of states at 300 K, and can lie under the conductivity mass where a band isn't parabolic.", "Values are capped at 50 mₑ. A heavier mass is only rough, and the interpolation's noise can make it far too light.", "Coordinates of k are in the reciprocal axes of the conventional cell.", "The remaining notes are on the crystal's structure and ground state.", "The gap in r²SCAN+rVV10 is typically 20 to 30% too narrow, by our tests."], "caution": "Some of these results are doubtful; see the notes after them.", "structure": {"cell": {"a": 10.268, "b": 6.893, "c": 10.064, "beta": 116.43}, "sites": [["Na", "4e", 0.0058, 0.0168, 0.2644], ["C", "4e", 0.3527, 0.7038, 0.5949], ["C", "4e", 0.4107, 0.7156, 0.0045], ["C", "4e", 0.466, 0.6005, 0.7027], ["O", "4e", 0.0832, 0.7481, 0.9219], ["O", "4e", 0.1528, 0.5483, 0.643], ["O", "4e", 0.1584, 0.2266, 0.9183], ["O", "4e", 0.176, 0.6013, 0.1656], ["N", "4e", 0.4193, 0.125, 0.8251], ["N", "4e", 0.4498, 0.2356, 0.946], ["H", "4e", 0.1517, 0.1721, 1.0041], ["H", "4e", 0.2627, 0.2403, 0.9484], ["H", "4e", 0.3207, 0.0565, 0.7706], ["H", "4e", 0.3556, 0.6254, 0.9079], ["H", "4e", 0.4714, 0.512, 0.793], ["S", "4e", 0.178, 0.7274, 0.58]], "relaxed_in": "r²SCAN+rVV10", "starting_structure": "a measured one from the Crystallography Open Database"}, "values": {"electron_mass_mₑ": 10, "electron_masses_by_direction_mₑ": {"along b": 3.7, "along c": "over 50", "normal to the bc plane": "over 50"}, "electron_mass_within_layers_mₑ": 7.0, "electron_density_of_states_mass_mₑ": 15, "effective_density_of_conduction_states_at_300_K_per_cm3": 1.5e+21, "conduction_bottom_at": "zone-boundary point k = (0, 0.5, 0.5)", "distance_to_the_next_conduction_band_eV": 0.0, "hole_mass_mₑ": 24, "hole_masses_by_direction_mₑ": {"along b": 18, "at 16° from c": 21, "at 16° from the normal to the bc plane": "over 50"}, "hole_mass_within_layers_mₑ": 20, "hole_density_of_states_mass_mₑ": 18, "effective_density_of_valence_states_at_300_K_per_cm3": 1.9e+21, "valence_top_at": "near k = (0.08, 0.03, −0.33)", "distance_to_the_next_valence_band_eV": 0.0}, "ground_state": {"method": "r²SCAN+rVV10", "program": "dft", "energy_above_hull_meV_per_atom": 185, "magnetic_order": "none"}, "notes_on_the_results": {"notes": ["Electrons, whose edge lies at the zone-boundary point k = (0, 0.5, 0.5): 3.72 mₑ along b, 56 along c and over 6000 normal to the bc plane, with a harmonic mean of 10.5. Within the layers the mass runs from 3.72 mₑ along b to 56 along c, with a harmonic mean of 6.97, or 6.92 with the heavier counted as 50. Their density-of-states mass, with all bands and valleys, is 15.1 mₑ. Two bands meet at the edge, to within 5 meV.", "Holes, whose edge lies at a point near k = (0.08, 0.03, −0.33): 17.7 mₑ along b, 21.1 at 16° from c and 53 at 16° from the normal to the bc plane, with a harmonic mean of 24.4. Within the layers the mass runs from 17.7 mₑ along b to 22.1 along c, with a harmonic mean of 19.7. Their density-of-states mass, with all bands and valleys, is 18.1 mₑ. At the edge's own wavevector, the next band lies 0.02 eV lower. Among the states within 0.1 eV of the edge, that vertical distance falls to zero.", "HSE06 puts the valence top near k = (0, 0.33, 0), so the holes' masses may differ from these.", "A check of the slopes at some points suggests that the interpolation makes the holes about 8% too heavy.", "The remaining notes are on the crystal's structure and ground state.", "Its volume ends 5% smaller than in the measured structure from which it began. The calculation leaves out thermal and zero-point expansion."], "on_the_method": {"known_error": "We have no test on bands as narrow as its electrons' and holes', whose masses depend strongly on the functional, and whose real carriers often hop as small polarons."}}, "run_times": {"this_property": ["r²SCAN+rVV10 single point with band energies, 6 runs (64 atoms, 16 k-points): from 10 s (bands at 5 k-points) to 72 s (bands at 320 k-points) on 16 vCPUs (AMD EPYC), summing to 3.6 min.", "BoltzTraP2, band interpolation and Boltzmann transport (64 atoms, 14 bands, 193 irreducible k-points): 5 s on 4 vCPUs (AMD EPYC).", "Together these used 58 vCPU-minutes."]}}